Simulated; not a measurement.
{"series": "Scattering at B2-RuSi(110), under a thin layer or a sheet", "what_changes": "the layer", "about": "These values are gathered from the members' own records, and the series may have further members that aren't given here. A pair of members is compared in the methods that have both. The methods disagree on it if two put it in opposite orders, each by more than any stated margin, and it's otherwise too close to tell if one is within that margin. Signs are counted likewise. A percentage is null where the mean size is within the margin. Agreement between methods doesn't show that they're right.", "quantities": [{"quantity": "drift_lost", "methods_and_checks": ["Plane-wave PAW DFT in the DFT code gave the probabilities with which the face reflects each Bloch state at the Fermi level of a half-infinite crystal into each other one. Boltzmann's equation then gave what that costs a current along the face, with the crystal's own band velocities and one mean free path for all states. Nothing is fitted. Structures were relaxed in r²SCAN (with rVV10 under a sheet), in cells about 1 nm wide, but for steps and ordered layers. A learned potential first relaxed any defects and roughness, and annealed or melted any cover that was laid at random, which may have ordered. All methods share those structures. Faces and their endings were chosen by their geometry, and not by their energies. drift_lost is 0 for a face that keeps every electron's velocity along it, and 1 for a diffuse one, and it passes 1 where electrons are turned back. One minus it is the specularity that gives a thick film the same resistivity under Fuchs' boundary condition on this crystal's own Fermi surface. That isn't the one that the free-electron formula would fit, nor the share that keeps its wavevector. The added resistivity times the thickness is for one such face on a film that is much thicker than the mean free path, and doesn't depend on that path. Both are means over the current's directions in the face, unless one is named. A point defect's cross-section is the rise in drift_lost over the flat bare face's, times the area for each defect. The atoms are frozen. Left out are roughness on scales beyond the cell, any conduction by surface states or by a covering layer itself, collisions while an electron lingers at the face, and a thin film's own quantised bands. This method missed its lab check. The main method differed from 14 measured rises in resistivity of thin single-crystal films, of 6 elemental metals, by a factor of 1.8 on average (all too low), with a guessed roughness or cover and the other face diffuse. In the one magnet it was over fourfold too low. It differed from 12 measured effects of covering or roughening a face by a factor of 2.0 on average, and on differences between one metal's covers did hardly better than predicting none. Nearly all of those measurements are from one laboratory. No compound has a firm check. Earlier calculations of scattering at faces missed too. For adsorbates in eight small cells, a cutoff of 570 eV, a thicker slab and a denser self-consistent mesh each moved drift_lost by at most 1.5%, four times the summed k-points by at most 3% (but one bare face's by 7%), and a deeper and finer relaxation by at most 6%. Cells 1.5 times as wide moved it by at most 3% for four rough faces and by +13% for an oxidised one, and raised four lone adsorbates' cross-sections by 0 to 23%. A smearing of 0.2 eV can itself change a face's reflections. Quantum wave packets, in tight-binding models fitted to DFT, were run on wide unrelaxed films 4 to 10 nm thick, with a lifetime of 15 fs. Their rise over the bulk's resistivity was the following multiple of this model's for the same finite film: 1.07 to 1.4 for rough Cu(111) and Cu(100), 1.4 to 1.6 for rough Rh(111), 1.6 to 2.4 for rough Mo(100), 0.8 to 0.9 for flat Cu(111), 1.2 to 1.3 for flat Rh(111), and 1.6 to 1.9 for flat Mo(100). On flat Cu(100) they gave a rise of 2 to 4%, where this model gives under 0.5%."], "members": [{"member": "flat and bare", "r²SCAN": 0.277, "PBEsol": 0.257, "LAK": 0.292}, {"member": "a thin quenched layer of Al2O3", "note": "Its own record has a doubt.", "r²SCAN": 0.48, "PBEsol": 0.475, "LAK": 0.477}, {"member": "a thin quenched layer of SiO2", "note": "Its two samples' drift_lost differs by 0.11. Its own record has a doubt.", "r²SCAN": 0.529, "PBEsol": 0.523, "LAK": 0.546}, {"member": "a thin quenched layer of TiN", "note": "So thin a layer of TiN can crystallise as it cools, and its scattering then hangs on how its count of atoms fits the cell. Here each sample formed planes, of 24+18 or 20+22 atoms. Sample 1 of the layer is at least partly crystalline: in its most ordered slice of 16 heavy atoms, the strongest Bragg peak off the normal is 0.98 of the way from that of random places to a lattice's. Sample 2 of the layer is at least partly crystalline: in its most ordered slice of 16 heavy atoms, the strongest Bragg peak off the normal is 0.95 of the way from that of random places to a lattice's. Its two samples' drift_lost differs by 0.08. Its own record has a further doubt.", "r²SCAN": 0.522, "PBEsol": 0.556, "LAK": 0.502}], "agreement": {"margin": 0.02, "all methods": {"on_each_member's_sign": {"agree": 4, "disagree": 0}, "on_each_pair's_order": {"agree": 5, "disagree": 1}}, "PBEsol against r²SCAN": {"on_each_member's_sign": {"agree": 4, "disagree": 0}, "on_each_pair's_order": {"agree": 5, "disagree": 0, "too_close_to_tell": 1}, "mean_difference": 0.00075, "mean_absolute_difference_as_percent_of_the_mean_size": 3.6, "mean_absolute_difference_in_changes_between_members_as_percent_of_their_mean_size": 20.4}, "LAK against r²SCAN": {"on_each_member's_sign": {"agree": 4, "disagree": 0}, "on_each_pair's_order": {"agree": 5, "disagree": 0, "too_close_to_tell": 1}, "mean_difference": 0.00225, "mean_absolute_difference_as_percent_of_the_mean_size": 3.0, "mean_absolute_difference_in_changes_between_members_as_percent_of_their_mean_size": 16.2}}}]}